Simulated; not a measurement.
{"material": "amorphous Be₁O₀.₆₁N₀.₂₆ on 4H-SiC", "family": "amorphous insulators on GaN and silicon carbide", "design": {"channel": "4H-SiC", "host": "Be", "guest": null, "share": 0.5, "nitrogen": 0.3}, "what": "one periodic stack of amorphous Be₁O₀.₆₁N₀.₂₆ and 4H-SiC(0001), with two interfaces", "formula": "Be81C120H24N24O57Si120", "method": "Quenched from the melt with the learned potential PET-MAD, and partly relaxed in r²SCAN with the channel's inner planes held. The barriers use this stack's line-up, HSE06 edges for the channel, and dielectric-dependent PBE0 edges for the vibrating glass. The channel is two mirrored halves, whose backs are capped with hydrogen and face each other across a gap.", "check_against_measurements": {"summary": "Barriers for holes were compared with 18 photoemission values from three groups, mostly of simple oxides on GaN. A change of insulator within one group's values was 0.63 eV off, against 1.03 eV for predicting no change, but among the metal oxides alone it was hardly better than predicting no change. Barriers for electrons failed the same check (1.6 eV off, no better than no change), and oxynitrides, the interface's own dipole and the other properties are unchecked.", "properties": {"barrier for holes": {"bar": "missed, with an error in a change of 0.63 eV, where 0.5 was allowed and predicting no change gives 1.03", "least_change_taken_as_resolved": "0.65 eV"}}, "failed": {"barrier for electrons": "an error in a change of 1.63 eV, against a bar of 0.50 and 1.60 for predicting no change"}}, "known_limit": "Against 12 measured cases on GaN and SiC, ten of this method's conduction edges were within about 0.8 eV, as often high as low. MgO's was about 3 eV too low, and that of an oxide of Al and Ti 1.5 eV too high. So a change in the barrier for electrons between insulators was no better than predicting none.", "caveats": ["By our own rule, a cell is partly crystallised if its cations' strongest Bragg peak is over half a perfect crystal's. Glassy ones have 0.15 to 0.4 of it, and some lie between.", "The hybrid's gaps of these glasses can miss those of real films by about 2 eV either way. Silica's is 9.9 eV against a measured 8.9 (Afanas'ev and Stesmans, 2000), and MgO's barriers on GaN are 2.3 eV for holes and 0.1 for electrons, against a measured 1.2 and 2.8 (Supardan and colleagues, 2019)."], "quench_ps": 14.7, "partly_crystallised": false, "strongest_bragg_peak_of_the_cations": 0.227, "barriers_ev": {"electrons": 1.661, "holes": 1.787}, "r2scan_gap_at_one_k_point_ev": 2.917, "largest_force_left_ev_angstrom": 0.63, "structure_from_learned_potential": {"lattice_angstrom": [[9.228, 5.328, 0.0], [-9.228, 5.328, 0.0], [0.0, 0.0, 43.733]], "sites_fractional": [["Si", 0.9991, 0.5, 0.6278], ["Si", 0.172, 0.8331, 0.6292], ["Si", 0.9873, 0.9916, 0.6266], ["Si", 0.1659, 0.333, 0.6235], ["Si", 0.331, 0.6608, 0.6275], ["Si", 0.329, 0.1689, 0.6267], ["Si", 0.5016, 0.4985, 0.6257], ["Si", 0.6598, 0.8253, 0.6278], ["Si", 0.5017, 0.0037, 0.6271], ["Si", 0.6618, 0.3304, 0.6259], ["Si", 0.8324, 0.6636, 0.6273], ["Si", 0.8344, 0.1709, 0.6278], ["C", 0.1669, 0.6657, 0.6128], ["C", 0.3336, 0.0027, 0.6135], ["C", 0.1591, 0.1603, 0.6125], ["C", 0.3359, 0.4995, 0.6112], ["C", 0.4969, 0.8323, 0.6137], ["C", 0.4966, 0.3316, 0.6116], ["C", 0.6668, 0.6651, 0.6121], ["C", 0.8253, 0.9974, 0.613], ["C", 0.667, 0.1669, 0.6122], ["C", 0.8308, 0.4971, 0.6127], ["C", 0.0016, 0.8314, 0.6136], ["C", 0.9997, 0.3345, 0.6118], ["Si", 0.1666, 0.6665, 0.5696], ["Si", 0.3332, 0.0003, 0.5696], ["Si", 0.165, 0.1647, 0.5689], ["Si", 0.3341, 0.5006, 0.5685], ["Si", 0.4995, 0.8333, 0.5697], ["Si", 0.4995, 0.3331, 0.5686], ["Si", 0.6668, 0.6666, 0.569], ["Si", 0.8314, 0.9994, 0.5695], ["Si", 0.6669, 0.1666, 0.5691], ["Si", 0.8331, 0.4996, 0.5694], ["Si", 0.0007, 0.8328, 0.5698], ["Si", 0.9995, 0.3338, 0.5689], ["C", 0.1667, 0.5, 0.5548], ["C", 0.3333, 0.8333, 0.5548], ["C", 0.1667, 1.0, 0.5548], ["C", 0.3333, 0.3333, 0.5548], ["C", 0.5, 0.6667, 0.5548], ["C", 0.5, 0.1667, 0.5548], ["C", 0.6667, 0.5, 0.5548], ["C", 0.8333, 0.8333, 0.5548], ["C", 0.6667, 1.0, 0.5548], ["C", 0.8333, 0.3333, 0.5548], ["C", 0.0, 0.6667, 0.5548], ["C", 0.0, 0.1667, 0.5548], ["Si", 0.1667, 0.5, 0.5115], ["Si", 0.3333, 0.8333, 0.5115], ["Si", 0.1667, 1.0, 0.5115], ["Si", 0.3333, 0.3333, 0.5115], ["Si", 0.5, 0.6667, 0.5115], ["Si", 0.5, 0.1667, 0.5115], ["Si", 0.6667, 0.5, 0.5115], ["Si", 0.8333, 0.8333, 0.5115], ["Si", 0.6667, 1.0, 0.5115], ["Si", 0.8333, 0.3333, 0.5115], ["Si", 0.0, 0.6667, 0.5115], ["Si", 0.0, 0.1667, 0.5115], ["C", 0.1667, 0.6667, 0.4971], ["C", 0.3333, 0.0, 0.4971], ["C", 0.1667, 0.1667, 0.4971], ["C", 0.3333, 0.5, 0.4971], ["C", 0.5, 0.8333, 0.4971], ["C", 0.5, 0.3333, 0.4971], ["C", 0.6667, 0.6667, 0.4971], ["C", 0.8333, 0.0, 0.4971], ["C", 0.6667, 0.1667, 0.4971], ["C", 0.8333, 0.5, 0.4971], ["C", 0.0, 0.8333, 0.4971], ["C", 0.0, 0.3333, 0.4971], ["Si", 0.1667, 0.6667, 0.4539], ["Si", 0.3333, 0.0, 0.4539], ["Si", 0.1667, 0.1667, 0.4539], ["Si", 0.3333, 0.5, 0.4539], ["Si", 0.5, 0.8333, 0.4539], ["Si", 0.5, 0.3333, 0.4539], ["Si", 0.6667, 0.6667, 0.4539], ["Si", 0.8333, 0.0, 0.4539], ["Si", 0.6667, 0.1667, 0.4539], ["Si", 0.8333, 0.5, 0.4539], ["Si", 0.0, 0.8333, 0.4539], ["Si", 0.0, 0.3333, 0.4539], ["C", 1.0, 0.5, 0.4396], ["C", 0.1667, 0.8333, 0.4396], ["C", 0.0, 0.0, 0.4396], ["C", 0.1667, 0.3333, 0.4396], ["C", 0.3333, 0.6667, 0.4396], ["C", 0.3333, 0.1667, 0.4396], ["C", 0.5, 0.5, 0.4396], ["C", 0.6667, 0.8333, 0.4396], ["C", 0.5, 1.0, 0.4396], ["C", 0.6667, 0.3333, 0.4396], ["C", 0.8333, 0.6667, 0.4396], ["C", 0.8333, 0.1667, 0.4396], ["Si", 1.0, 0.5, 0.3963], ["Si", 0.1667, 0.8333, 0.3963], ["Si", 0.0, 0.0, 0.3963], ["Si", 0.1667, 0.3333, 0.3963], ["Si", 0.3333, 0.6667, 0.3963], ["Si", 0.3333, 0.1667, 0.3963], ["Si", 0.5, 0.5, 0.3963], ["Si", 0.6667, 0.8333, 0.3963], ["Si", 0.5, 1.0, 0.3963], ["Si", 0.6667, 0.3333, 0.3963], ["Si", 0.8333, 0.6667, 0.3963], ["Si", 0.8333, 0.1667, 0.3963], ["C", 0.1667, 0.6667, 0.3819], ["C", 0.3333, 0.0, 0.3819], ["C", 0.1667, 0.1667, 0.3819], ["C", 0.3333, 0.5, 0.3819], ["C", 0.5, 0.8333, 0.3819], ["C", 0.5, 0.3333, 0.3819], ["C", 0.6667, 0.6667, 0.3819], ["C", 0.8333, 0.0, 0.3819], ["C", 0.6667, 0.1667, 0.3819], ["C", 0.8333, 0.5, 0.3819], ["C", 0.0, 0.8333, 0.3819], ["C", 0.0, 0.3333, 0.3819], ["H", 0.1667, 0.6667, 0.3574], ["H", 0.3333, 0.0, 0.3574], ["H", 0.1667, 0.1667, 0.3574], ["H", 0.3333, 0.5, 0.3574], ["H", 0.5, 0.8333, 0.3574], ["H", 0.5, 0.3333, 0.3574], ["H", 0.6667, 0.6667, 0.3574], ["H", 0.8333, 0.0, 0.3574], ["H", 0.6667, 0.1667, 0.3574], ["H", 0.8333, 0.5, 0.3574], ["H", 0.0, 0.8333, 0.3574], ["H", 0.0, 0.3333, 0.3574], ["Si", 0.0039, 0.5025, 0.9978], ["Si", 0.1638, 0.8332, 0.9997], ["Si", 0.001, 0.0008, 0.9998], ["Si", 0.1685, 0.3371, 0.9979], ["Si", 0.3336, 0.6712, 0.0012], ["Si", 0.3312, 0.1685, 0.0004], ["Si", 0.5002, 0.5068, 0.0001], ["Si", 0.6712, 0.8346, 0.9985], ["Si", 0.5056, 0.0015, 0.0012], ["Si", 0.6624, 0.3319, 0.9993], ["Si", 0.8392, 0.6662, 0.0016], ["Si", 0.8355, 0.1712, 0.9997], ["C", 0.1669, 0.6691, 0.0145], ["C", 0.3348, 0.0011, 0.013], ["C", 0.1667, 0.1699, 0.0139], ["C", 0.3333, 0.503, 0.0146], ["C", 0.5031, 0.8339, 0.0144], ["C", 0.4984, 0.337, 0.0136], ["C", 0.6705, 0.6682, 0.0138], ["C", 0.8342, 0.0025, 0.0136], ["C", 0.6682, 0.1691, 0.0151], ["C", 0.8336, 0.4964, 0.0137], ["C", 0.0017, 0.8354, 0.0156], ["C", 0.0028, 0.3361, 0.0133], ["Si", 0.1662, 0.6668, 0.0575], ["Si", 0.3333, 1.0, 0.0572], ["Si", 0.1664, 0.1676, 0.0573], ["Si", 0.3329, 0.5, 0.0576], ["Si", 0.5008, 0.8334, 0.0577], ["Si", 0.4997, 0.3343, 0.0573], ["Si", 0.6673, 0.6671, 0.0574], ["Si", 0.8333, 0.0004, 0.0571], ["Si", 0.6673, 0.1673, 0.0578], ["Si", 0.8336, 0.4988, 0.0572], ["Si", 0.0004, 0.8338, 0.058], ["Si", 0.0006, 0.3339, 0.0569], ["C", 0.1667, 0.5, 0.0718], ["C", 0.3333, 0.8333, 0.0718], ["C", 0.1667, 1.0, 0.0718], ["C", 0.3333, 0.3333, 0.0718], ["C", 0.5, 0.6667, 0.0718], ["C", 0.5, 0.1667, 0.0718], ["C", 0.6667, 0.5, 0.0718], ["C", 0.8333, 0.8333, 0.0718], ["C", 0.6667, 1.0, 0.0718], ["C", 0.8333, 0.3333, 0.0718], ["C", 0.0, 0.6667, 0.0718], ["C", 0.0, 0.1667, 0.0718], ["Si", 0.1667, 0.5, 0.1151], ["Si", 0.3333, 0.8333, 0.1151], ["Si", 0.1667, 1.0, 0.1151], ["Si", 0.3333, 0.3333, 0.1151], ["Si", 0.5, 0.6667, 0.1151], ["Si", 0.5, 0.1667, 0.1151], ["Si", 0.6667, 0.5, 0.1151], ["Si", 0.8333, 0.8333, 0.1151], ["Si", 0.6667, 1.0, 0.1151], ["Si", 0.8333, 0.3333, 0.1151], ["Si", 0.0, 0.6667, 0.1151], ["Si", 0.0, 0.1667, 0.1151], ["C", 0.1667, 0.6667, 0.1296], ["C", 0.3333, 0.0, 0.1296], ["C", 0.1667, 0.1667, 0.1296], ["C", 0.3333, 0.5, 0.1296], ["C", 0.5, 0.8333, 0.1296], ["C", 0.5, 0.3333, 0.1296], ["C", 0.6667, 0.6667, 0.1296], ["C", 0.8333, 0.0, 0.1296], ["C", 0.6667, 0.1667, 0.1296], ["C", 0.8333, 0.5, 0.1296], ["C", 0.0, 0.8333, 0.1296], ["C", 0.0, 0.3333, 0.1296], ["Si", 0.1667, 0.6667, 0.1727], ["Si", 0.3333, 0.0, 0.1727], ["Si", 0.1667, 0.1667, 0.1727], ["Si", 0.3333, 0.5, 0.1727], ["Si", 0.5, 0.8333, 0.1727], ["Si", 0.5, 0.3333, 0.1727], ["Si", 0.6667, 0.6667, 0.1727], ["Si", 0.8333, 0.0, 0.1727], ["Si", 0.6667, 0.1667, 0.1727], ["Si", 0.8333, 0.5, 0.1727], ["Si", 0.0, 0.8333, 0.1727], ["Si", 0.0, 0.3333, 0.1727], ["C", 1.0, 0.5, 0.187], ["C", 0.1667, 0.8333, 0.187], ["C", 0.0, 0.0, 0.187], ["C", 0.1667, 0.3333, 0.187], ["C", 0.3333, 0.6667, 0.187], ["C", 0.3333, 0.1667, 0.187], ["C", 0.5, 0.5, 0.187], ["C", 0.6667, 0.8333, 0.187], ["C", 0.5, 1.0, 0.187], ["C", 0.6667, 0.3333, 0.187], ["C", 0.8333, 0.6667, 0.187], ["C", 0.8333, 0.1667, 0.187], ["Si", 1.0, 0.5, 0.2303], ["Si", 0.1667, 0.8333, 0.2303], ["Si", 0.0, 0.0, 0.2303], ["Si", 0.1667, 0.3333, 0.2303], ["Si", 0.3333, 0.6667, 0.2303], ["Si", 0.3333, 0.1667, 0.2303], ["Si", 0.5, 0.5, 0.2303], ["Si", 0.6667, 0.8333, 0.2303], ["Si", 0.5, 1.0, 0.2303], ["Si", 0.6667, 0.3333, 0.2303], ["Si", 0.8333, 0.6667, 0.2303], ["Si", 0.8333, 0.1667, 0.2303], ["C", 0.1667, 0.6667, 0.2447], ["C", 0.3333, 0.0, 0.2447], ["C", 0.1667, 0.1667, 0.2447], ["C", 0.3333, 0.5, 0.2447], ["C", 0.5, 0.8333, 0.2447], ["C", 0.5, 0.3333, 0.2447], ["C", 0.6667, 0.6667, 0.2447], ["C", 0.8333, 0.0, 0.2447], ["C", 0.6667, 0.1667, 0.2447], ["C", 0.8333, 0.5, 0.2447], ["C", 0.0, 0.8333, 0.2447], ["C", 0.0, 0.3333, 0.2447], ["H", 0.1667, 0.6667, 0.2692], ["H", 0.3333, 0.0, 0.2692], ["H", 0.1667, 0.1667, 0.2692], ["H", 0.3333, 0.5, 0.2692], ["H", 0.5, 0.8333, 0.2692], ["H", 0.5, 0.3333, 0.2692], ["H", 0.6667, 0.6667, 0.2692], ["H", 0.8333, 0.0, 0.2692], ["H", 0.6667, 0.1667, 0.2692], ["H", 0.8333, 0.5, 0.2692], ["H", 0.0, 0.8333, 0.2692], ["H", 0.0, 0.3333, 0.2692], ["N", 0.1826, 0.3642, 0.9585], ["Be", 0.1488, 0.3803, 0.8161], ["Be", 0.4352, 0.4654, 0.8277], ["Be", 0.4572, 0.5431, 0.8867], ["O", 0.3087, 0.1327, 0.8615], ["Be", 0.504, 0.1625, 0.7186], ["O", 0.0924, 0.8751, 0.8781], ["N", 0.9978, 0.3452, 0.722], ["O", 0.0776, 0.1479, 0.704], ["O", 0.7396, 0.5524, 0.8142], ["O", 0.6915, 0.8326, 0.7587], ["O", 0.1802, 0.8993, 0.7678], ["N", 0.0914, 0.4176, 0.847], ["O", 0.5057, 0.4907, 0.665], ["Be", 0.8746, 0.6914, 0.8008], ["O", 0.9488, 0.9697, 0.6639], ["Be", 0.6949, 0.6, 0.8434], ["Be", 0.6676, 0.6459, 0.6814], ["O", 0.5213, 0.8788, 0.9124], ["O", 0.5332, 0.0045, 0.9634], ["Be", 0.1309, 0.808, 0.7025], ["Be", 0.8895, 0.0781, 0.686], ["O", 0.4927, 0.7968, 0.7161], ["N", 0.8636, 0.528, 0.7195], ["Be", 0.0018, 0.9936, 0.8261], ["O", 0.0546, 0.2719, 0.7891], ["Be", 0.1219, 0.3046, 0.7167], ["Be", 0.162, 0.6311, 0.7806], ["Be", 0.5243, 0.9308, 0.8614], ["O", 0.3117, 0.4613, 0.8069], ["Be", 0.7885, 0.6507, 0.9039], ["O", 0.4551, 0.3406, 0.8112], ["N", 0.9746, 0.0255, 0.8632], ["Be", 0.9201, 0.3137, 0.8521], ["N", 0.6686, 0.829, 0.9589], ["O", 0.4599, 0.9794, 0.7706], ["Be", 0.4053, 0.6181, 0.7878], ["Be", 0.9356, 0.8298, 0.6805], ["Be", 0.5987, 0.6692, 0.9429], ["O", 0.2933, 0.3901, 0.7082], ["Be", 0.4393, 0.8322, 0.7812], ["N", 0.463, 0.7661, 0.8113], ["O", 0.003, 0.827, 0.8188], ["Be", 0.4883, 0.7567, 0.682], ["Be", 0.3306, 0.5188, 0.9551], ["O", 0.1448, 0.8163, 0.9619], ["Be", 0.6306, 0.3944, 0.8004], ["N", 0.8108, 0.7085, 0.8672], ["O", 0.8634, 0.6683, 0.9644], ["O", 0.6232, 0.2179, 0.8073], ["N", 0.0185, 0.5171, 0.9578], ["O", 0.3231, 0.1665, 0.9621], ["Be", 0.667, 0.1639, 0.9523], ["Be", 0.3644, 0.8092, 0.8989], ["Be", 0.3205, 0.481, 0.6772], ["O", 0.1748, 0.669, 0.8143], ["O", 0.8188, 0.2007, 0.7698], ["Be", 0.3317, 0.717, 0.7288], ["Be", 0.3253, 0.9585, 0.751], ["O", 0.298, 0.4542, 0.8973], ["O", 0.2813, 0.2664, 0.7598], ["Be", 0.8018, 0.1757, 0.7293], ["O", 0.8248, 0.1834, 0.962], ["Be", 0.332, 0.1887, 0.8952], ["N", 0.0017, 0.5076, 0.6673], ["Be", 0.713, 0.3712, 0.7277], ["Be", 0.5524, 0.7498, 0.8377], ["O", 0.685, 0.6539, 0.7175], ["Be", 0.8536, 0.1866, 0.9223], ["Be", 0.9851, 0.3388, 0.7617], ["Be", 0.1836, 0.3094, 0.9204], ["O", 0.3329, 0.1983, 0.6648], ["N", 0.8139, 0.5142, 0.9125], ["Be", 0.1711, 0.6859, 0.9467], ["Be", 0.4732, 0.231, 0.9454], ["N", 0.8275, 0.6639, 0.6666], ["Be", 0.1776, 0.6523, 0.6777], ["O", 0.8643, 0.9914, 0.8074], ["Be", 0.6658, 0.7265, 0.8743], ["O", 0.886, 0.8143, 0.9194], ["Be", 0.136, 0.0466, 0.8755], ["Be", 0.5495, 0.8791, 0.9473], ["N", 0.635, 0.3019, 0.9606], ["O", 0.3599, 0.0059, 0.7169], ["O", 0.7089, 0.2055, 0.9158], ["Be", 0.715, 0.2565, 0.7772], ["Be", 0.1586, 0.7674, 0.8824], ["Be", 0.0199, 0.5171, 0.7267], ["O", 0.6339, 0.7852, 0.6655], ["Be", 0.8196, 0.0096, 0.8451], ["Be", 0.0174, 0.0058, 0.7231], ["O", 0.4864, 0.5295, 0.9619], ["Be", 0.8444, 0.9244, 0.9401], ["O", 0.4886, 0.3048, 0.7149], ["Be", 0.9988, 0.1258, 0.8953], ["O", 0.3313, 0.67, 0.9625], ["Be", 0.1307, 0.1624, 0.7775], ["Be", 0.4999, 0.3305, 0.6783], ["O", 0.3153, 0.6843, 0.7638], ["Be", 0.0284, 0.8548, 0.7532], ["N", 0.0055, 0.9888, 0.9611], ["O", 0.3421, 0.0279, 0.8169], ["Be", 0.2139, 0.2323, 0.6812], ["Be", 0.6596, 0.8902, 0.7285], ["Be", 0.7169, 0.3597, 0.9272], ["Be", 0.0892, 0.5656, 0.8409], ["Be", 0.8396, 0.9337, 0.7737], ["Be", 0.9839, 0.8278, 0.9496], ["Be", 0.1404, 0.4077, 0.8819], ["N", 0.004, 0.8448, 0.7146], ["Be", 0.8708, 0.4981, 0.879], ["Be", 0.3823, 0.3958, 0.7814], ["N", 0.8384, 0.1867, 0.6671], ["N", 0.3298, 0.6399, 0.6673], ["Be", 0.1624, 0.1008, 0.9447], ["Be", 0.3714, 0.016, 0.853], ["Be", 0.3693, 0.3309, 0.73], ["N", 0.1753, 0.1512, 0.9094], ["Be", 0.9004, 0.5617, 0.9444], ["Be", 0.6961, 0.2135, 0.8406], ["Be", 0.5802, 0.1705, 0.8941], ["O", 0.2136, 0.7258, 0.9126], ["Be", 0.3259, 0.759, 0.8302], ["O", 0.5095, 0.0215, 0.6654], ["O", 0.1592, 0.0975, 0.8088], ["N", 0.6561, 0.8829, 0.8619], ["Be", 0.3585, 0.9579, 0.6827], ["N", 0.5337, 0.5887, 0.8511], ["O", 0.8036, 0.3589, 0.8587], ["N", 0.3423, 0.8454, 0.8629], ["O", 0.7123, 0.3952, 0.7666], ["N", 0.2007, 0.8317, 0.6682], ["O", 0.4746, 0.2136, 0.9099], ["O", 0.0195, 0.6277, 0.8632], ["O", 0.4901, 0.554, 0.7674], ["O", 0.6366, 0.314, 0.6636], ["O", 0.7956, 0.0268, 0.7163], ["Be", 0.9301, 0.8654, 0.884], ["N", 0.0204, 0.3002, 0.9082], ["Be", 0.8447, 0.6765, 0.7249], ["O", 0.5966, 0.6423, 0.9078], ["O", 0.0149, 0.5129, 0.7664], ["Be", 0.8726, 0.5373, 0.7579], ["Be", 0.6181, 0.6677, 0.7483], ["Be", 0.9505, 0.347, 0.6845], ["O", 0.1742, 0.6797, 0.7154], ["Be", 0.9791, 0.7533, 0.8532], ["O", 0.8258, 0.0265, 0.9139], ["Be", 0.0528, 0.3912, 0.9425], ["Be", 0.8855, 0.1563, 0.8007], ["Be", 0.6746, 0.9296, 0.8976], ["O", 0.1852, 0.3398, 0.6607], ["Be", 0.674, 0.1776, 0.6807], ["Be", 0.4803, 0.0742, 0.7985], ["Be", 0.8829, 0.5525, 0.6827], ["O", 0.557, 0.0978, 0.8619], ["O", 0.8921, 0.698, 0.7657], ["Be", 0.1709, 0.9445, 0.802], ["N", 0.6706, 0.2066, 0.7179], ["O", 0.8229, 0.1653, 0.8346], ["Be", 0.3205, 0.17, 0.8246], ["O", 0.9997, 0.0053, 0.7588]]}, "structure_after_r2scan": {"lattice_angstrom": [[9.228, 5.328, 0.0], [-9.228, 5.328, 0.0], [0.0, 0.0, 43.733]], "sites_fractional": [["Si", 0.9994, 0.4984, 0.6279], ["Si", 0.1713, 0.8307, 0.6291], ["Si", 0.9962, 0.9944, 0.6258], ["Si", 0.1662, 0.3312, 0.6246], ["Si", 0.3328, 0.6604, 0.6273], ["Si", 0.3301, 0.167, 0.6248], ["Si", 0.5042, 0.4991, 0.6267], ["Si", 0.6642, 0.837, 0.6272], ["Si", 0.4995, 0.0029, 0.6265], ["Si", 0.6604, 0.329, 0.6257], ["Si", 0.8339, 0.665, 0.6279], ["Si", 0.8314, 0.1706, 0.6274], ["C", 0.1671, 0.6643, 0.6127], ["C", 0.3323, 0.0002, 0.6127], ["C", 0.1618, 0.1624, 0.6113], ["C", 0.336, 0.4972, 0.6121], ["C", 0.4969, 0.833, 0.613], ["C", 0.4979, 0.3329, 0.6112], ["C", 0.6672, 0.6695, 0.6136], ["C", 0.8317, 0.0007, 0.6131], ["C", 0.6649, 0.166, 0.6115], ["C", 0.8304, 0.4968, 0.613], ["C", 0.0019, 0.8303, 0.613], ["C", 0.0001, 0.3333, 0.6123], ["Si", 0.1665, 0.6662, 0.5696], ["Si", 0.3328, 0.9995, 0.5692], ["Si", 0.1654, 0.1655, 0.5685], ["Si", 0.3341, 0.4997, 0.569], ["Si", 0.4991, 0.8333, 0.5694], ["Si", 0.4997, 0.3334, 0.5685], ["Si", 0.6667, 0.6673, 0.5696], ["Si", 0.8327, 0.0001, 0.5694], ["Si", 0.6664, 0.1665, 0.5688], ["Si", 0.833, 0.4995, 0.5696], ["Si", 0.0007, 0.8322, 0.5696], ["Si", 0.9998, 0.3335, 0.5692], ["C", 0.1667, 0.5, 0.5548], ["C", 0.3333, 0.8333, 0.5548], ["C", 0.1667, 1.0, 0.5548], ["C", 0.3333, 0.3333, 0.5548], ["C", 0.5, 0.6667, 0.5548], ["C", 0.5, 0.1667, 0.5548], ["C", 0.6667, 0.5, 0.5548], ["C", 0.8333, 0.8333, 0.5548], ["C", 0.6667, 1.0, 0.5548], ["C", 0.8333, 0.3333, 0.5548], ["C", 0.0, 0.6667, 0.5548], ["C", 0.0, 0.1667, 0.5548], ["Si", 0.1667, 0.5, 0.5115], ["Si", 0.3333, 0.8333, 0.5115], ["Si", 0.1667, 1.0, 0.5115], ["Si", 0.3333, 0.3333, 0.5115], ["Si", 0.5, 0.6667, 0.5115], ["Si", 0.5, 0.1667, 0.5115], ["Si", 0.6667, 0.5, 0.5115], ["Si", 0.8333, 0.8333, 0.5115], ["Si", 0.6667, 1.0, 0.5115], ["Si", 0.8333, 0.3333, 0.5115], ["Si", 0.0, 0.6667, 0.5115], ["Si", 0.0, 0.1667, 0.5115], ["C", 0.1667, 0.6667, 0.4971], ["C", 0.3333, 0.0, 0.4971], ["C", 0.1667, 0.1667, 0.4971], ["C", 0.3333, 0.5, 0.4971], ["C", 0.5, 0.8333, 0.4971], ["C", 0.5, 0.3333, 0.4971], ["C", 0.6667, 0.6667, 0.4971], ["C", 0.8333, 0.0, 0.4971], ["C", 0.6667, 0.1667, 0.4971], ["C", 0.8333, 0.5, 0.4971], ["C", 0.0, 0.8333, 0.4971], ["C", 0.0, 0.3333, 0.4971], ["Si", 0.1667, 0.6667, 0.4539], ["Si", 0.3333, 0.0, 0.4539], ["Si", 0.1667, 0.1667, 0.4539], ["Si", 0.3333, 0.5, 0.4539], ["Si", 0.5, 0.8333, 0.4539], ["Si", 0.5, 0.3333, 0.4539], ["Si", 0.6667, 0.6667, 0.4539], ["Si", 0.8333, 0.0, 0.4539], ["Si", 0.6667, 0.1667, 0.4539], ["Si", 0.8333, 0.5, 0.4539], ["Si", 0.0, 0.8333, 0.4539], ["Si", 0.0, 0.3333, 0.4539], ["C", 1.0, 0.5, 0.4396], ["C", 0.1667, 0.8333, 0.4396], ["C", 0.0, 0.0, 0.4396], ["C", 0.1667, 0.3333, 0.4396], ["C", 0.3333, 0.6667, 0.4396], ["C", 0.3333, 0.1667, 0.4396], ["C", 0.5, 0.5, 0.4396], ["C", 0.6667, 0.8333, 0.4396], ["C", 0.5, 1.0, 0.4396], ["C", 0.6667, 0.3333, 0.4396], ["C", 0.8333, 0.6667, 0.4396], ["C", 0.8333, 0.1667, 0.4396], ["Si", 1.0, 0.5, 0.3963], ["Si", 0.1667, 0.8333, 0.3963], ["Si", 0.0, 0.0, 0.3963], ["Si", 0.1667, 0.3333, 0.3963], ["Si", 0.3333, 0.6667, 0.3963], ["Si", 0.3333, 0.1667, 0.3963], ["Si", 0.5, 0.5, 0.3963], ["Si", 0.6667, 0.8333, 0.3963], ["Si", 0.5, 1.0, 0.3963], ["Si", 0.6667, 0.3333, 0.3963], ["Si", 0.8333, 0.6667, 0.3963], ["Si", 0.8333, 0.1667, 0.3963], ["C", 0.1667, 0.6667, 0.3819], ["C", 0.3333, 0.0, 0.3819], ["C", 0.1667, 0.1667, 0.3819], ["C", 0.3333, 0.5, 0.3819], ["C", 0.5, 0.8333, 0.3819], ["C", 0.5, 0.3333, 0.3819], ["C", 0.6667, 0.6667, 0.3819], ["C", 0.8333, 0.0, 0.3819], ["C", 0.6667, 0.1667, 0.3819], ["C", 0.8333, 0.5, 0.3819], ["C", 0.0, 0.8333, 0.3819], ["C", 0.0, 0.3333, 0.3819], ["H", 0.1667, 0.6667, 0.3574], ["H", 0.3333, 0.0, 0.3574], ["H", 0.1667, 0.1667, 0.3574], ["H", 0.3333, 0.5, 0.3574], ["H", 0.5, 0.8333, 0.3574], ["H", 0.5, 0.3333, 0.3574], ["H", 0.6667, 0.6667, 0.3574], ["H", 0.8333, 0.0, 0.3574], ["H", 0.6667, 0.1667, 0.3574], ["H", 0.8333, 0.5, 0.3574], ["H", 0.0, 0.8333, 0.3574], ["H", 0.0, 0.3333, 0.3574], ["Si", 0.0036, 0.5018, 0.998], ["Si", 0.1637, 0.8324, 0.9998], ["Si", 0.0009, 0.9997, 0.9999], ["Si", 0.1684, 0.3358, 0.9979], ["Si", 0.3335, 0.6704, 0.0013], ["Si", 0.3312, 0.167, 0.0005], ["Si", 0.5001, 0.5057, 0.0004], ["Si", 0.6713, 0.834, 0.9986], ["Si", 0.5054, 0.0008, 0.0012], ["Si", 0.6623, 0.3312, 0.9993], ["Si", 0.8384, 0.6652, 0.0017], ["Si", 0.8357, 0.1704, 0.9999], ["C", 0.1671, 0.6685, 0.0145], ["C", 0.3349, 0.0003, 0.0131], ["C", 0.1669, 0.1687, 0.014], ["C", 0.3333, 0.5023, 0.0146], ["C", 0.5029, 0.8333, 0.0144], ["C", 0.4981, 0.3361, 0.0136], ["C", 0.6702, 0.6673, 0.0139], ["C", 0.8344, 0.0022, 0.0136], ["C", 0.6683, 0.1685, 0.0151], ["C", 0.8334, 0.4961, 0.0139], ["C", 0.0012, 0.8343, 0.0157], ["C", 0.0028, 0.3353, 0.0134], ["Si", 0.1662, 0.6667, 0.0575], ["Si", 0.3332, 0.9996, 0.0572], ["Si", 0.1664, 0.1674, 0.0572], ["Si", 0.3328, 0.4999, 0.0576], ["Si", 0.5007, 0.8332, 0.0576], ["Si", 0.4996, 0.3342, 0.0573], ["Si", 0.6673, 0.6669, 0.0574], ["Si", 0.8333, 0.0003, 0.0571], ["Si", 0.6673, 0.1672, 0.0578], ["Si", 0.8334, 0.4985, 0.0572], ["Si", 0.0004, 0.8335, 0.058], ["Si", 0.0006, 0.3338, 0.0569], ["C", 0.1667, 0.5, 0.0718], ["C", 0.3333, 0.8333, 0.0718], ["C", 0.1667, 1.0, 0.0718], ["C", 0.3333, 0.3333, 0.0718], ["C", 0.5, 0.6667, 0.0718], ["C", 0.5, 0.1667, 0.0718], ["C", 0.6667, 0.5, 0.0718], ["C", 0.8333, 0.8333, 0.0718], ["C", 0.6667, 1.0, 0.0718], ["C", 0.8333, 0.3333, 0.0718], ["C", 0.0, 0.6667, 0.0718], ["C", 0.0, 0.1667, 0.0718], ["Si", 0.1667, 0.5, 0.1151], ["Si", 0.3333, 0.8333, 0.1151], ["Si", 0.1667, 1.0, 0.1151], ["Si", 0.3333, 0.3333, 0.1151], ["Si", 0.5, 0.6667, 0.1151], ["Si", 0.5, 0.1667, 0.1151], ["Si", 0.6667, 0.5, 0.1151], ["Si", 0.8333, 0.8333, 0.1151], ["Si", 0.6667, 1.0, 0.1151], ["Si", 0.8333, 0.3333, 0.1151], ["Si", 0.0, 0.6667, 0.1151], ["Si", 0.0, 0.1667, 0.1151], ["C", 0.1667, 0.6667, 0.1296], ["C", 0.3333, 0.0, 0.1296], ["C", 0.1667, 0.1667, 0.1296], ["C", 0.3333, 0.5, 0.1296], ["C", 0.5, 0.8333, 0.1296], ["C", 0.5, 0.3333, 0.1296], ["C", 0.6667, 0.6667, 0.1296], ["C", 0.8333, 0.0, 0.1296], ["C", 0.6667, 0.1667, 0.1296], ["C", 0.8333, 0.5, 0.1296], ["C", 0.0, 0.8333, 0.1296], ["C", 0.0, 0.3333, 0.1296], ["Si", 0.1667, 0.6667, 0.1727], ["Si", 0.3333, 0.0, 0.1727], ["Si", 0.1667, 0.1667, 0.1727], ["Si", 0.3333, 0.5, 0.1727], ["Si", 0.5, 0.8333, 0.1727], ["Si", 0.5, 0.3333, 0.1727], ["Si", 0.6667, 0.6667, 0.1727], ["Si", 0.8333, 0.0, 0.1727], ["Si", 0.6667, 0.1667, 0.1727], ["Si", 0.8333, 0.5, 0.1727], ["Si", 0.0, 0.8333, 0.1727], ["Si", 0.0, 0.3333, 0.1727], ["C", 1.0, 0.5, 0.187], ["C", 0.1667, 0.8333, 0.187], ["C", 0.0, 0.0, 0.187], ["C", 0.1667, 0.3333, 0.187], ["C", 0.3333, 0.6667, 0.187], ["C", 0.3333, 0.1667, 0.187], ["C", 0.5, 0.5, 0.187], ["C", 0.6667, 0.8333, 0.187], ["C", 0.5, 1.0, 0.187], ["C", 0.6667, 0.3333, 0.187], ["C", 0.8333, 0.6667, 0.187], ["C", 0.8333, 0.1667, 0.187], ["Si", 1.0, 0.5, 0.2303], ["Si", 0.1667, 0.8333, 0.2303], ["Si", 0.0, 0.0, 0.2303], ["Si", 0.1667, 0.3333, 0.2303], ["Si", 0.3333, 0.6667, 0.2303], ["Si", 0.3333, 0.1667, 0.2303], ["Si", 0.5, 0.5, 0.2303], ["Si", 0.6667, 0.8333, 0.2303], ["Si", 0.5, 1.0, 0.2303], ["Si", 0.6667, 0.3333, 0.2303], ["Si", 0.8333, 0.6667, 0.2303], ["Si", 0.8333, 0.1667, 0.2303], ["C", 0.1667, 0.6667, 0.2447], ["C", 0.3333, 0.0, 0.2447], ["C", 0.1667, 0.1667, 0.2447], ["C", 0.3333, 0.5, 0.2447], ["C", 0.5, 0.8333, 0.2447], ["C", 0.5, 0.3333, 0.2447], ["C", 0.6667, 0.6667, 0.2447], ["C", 0.8333, 0.0, 0.2447], ["C", 0.6667, 0.1667, 0.2447], ["C", 0.8333, 0.5, 0.2447], ["C", 0.0, 0.8333, 0.2447], ["C", 0.0, 0.3333, 0.2447], ["H", 0.1667, 0.6667, 0.2692], ["H", 0.3333, 0.0, 0.2692], ["H", 0.1667, 0.1667, 0.2692], ["H", 0.3333, 0.5, 0.2692], ["H", 0.5, 0.8333, 0.2692], ["H", 0.5, 0.3333, 0.2692], ["H", 0.6667, 0.6667, 0.2692], ["H", 0.8333, 0.0, 0.2692], ["H", 0.6667, 0.1667, 0.2692], ["H", 0.8333, 0.5, 0.2692], ["H", 0.0, 0.8333, 0.2692], ["H", 0.0, 0.3333, 0.2692], ["N", 0.1828, 0.3626, 0.9585], ["Be", 0.148, 0.3758, 0.8165], ["Be", 0.4359, 0.461, 0.8282], ["Be", 0.4577, 0.5411, 0.8873], ["O", 0.3096, 0.1302, 0.8619], ["Be", 0.491, 0.1633, 0.7188], ["O", 0.0939, 0.8733, 0.8782], ["N", 0.9868, 0.3294, 0.7216], ["O", 0.134, 0.1624, 0.7099], ["O", 0.7421, 0.5508, 0.8146], ["O", 0.6962, 0.8246, 0.7591], ["O", 0.1828, 0.8965, 0.7685], ["N", 0.0906, 0.4136, 0.8474], ["O", 0.522, 0.49, 0.6655], ["Be", 0.8783, 0.6884, 0.8014], ["O", 0.9974, 0.9892, 0.6638], ["Be", 0.6965, 0.5968, 0.8439], ["Be", 0.6754, 0.6022, 0.685], ["O", 0.5205, 0.8751, 0.9127], ["O", 0.5342, 0.0038, 0.9635], ["Be", 0.1427, 0.8105, 0.7043], ["Be", 0.7737, 0.0201, 0.6821], ["O", 0.4894, 0.7814, 0.717], ["N", 0.8713, 0.5267, 0.72], ["Be", 0.0033, 0.9911, 0.8266], ["O", 0.0521, 0.2668, 0.7896], ["Be", 0.125, 0.3068, 0.7163], ["Be", 0.1625, 0.6213, 0.7811], ["Be", 0.5246, 0.9264, 0.8623], ["O", 0.3113, 0.4558, 0.8079], ["Be", 0.7896, 0.6488, 0.9042], ["O", 0.4573, 0.3367, 0.8118], ["N", 0.9757, 0.0235, 0.8635], ["Be", 0.9195, 0.3095, 0.8522], ["N", 0.6695, 0.8283, 0.9589], ["O", 0.4599, 0.9728, 0.7707], ["Be", 0.407, 0.6133, 0.7893], ["Be", 0.9545, 0.8355, 0.6808], ["Be", 0.6004, 0.6677, 0.9431], ["O", 0.2897, 0.4316, 0.7139], ["Be", 0.4367, 0.8248, 0.7816], ["N", 0.4623, 0.7633, 0.8121], ["O", 0.0049, 0.8236, 0.8192], ["Be", 0.4932, 0.7642, 0.6823], ["Be", 0.3307, 0.5174, 0.9554], ["O", 0.1438, 0.8144, 0.9621], ["Be", 0.6318, 0.3946, 0.8008], ["N", 0.8124, 0.707, 0.8674], ["O", 0.8619, 0.6666, 0.9645], ["O", 0.6223, 0.212, 0.8077], ["N", 0.0172, 0.515, 0.958], ["O", 0.3235, 0.1648, 0.9622], ["Be", 0.6678, 0.1634, 0.9526], ["Be", 0.3631, 0.8042, 0.8995], ["Be", 0.2952, 0.4768, 0.6804], ["O", 0.1738, 0.6638, 0.8145], ["O", 0.8147, 0.1943, 0.77], ["Be", 0.328, 0.6878, 0.7292], ["Be", 0.3258, 0.9507, 0.7513], ["O", 0.2984, 0.4536, 0.898], ["O", 0.2803, 0.265, 0.7612], ["Be", 0.7916, 0.1723, 0.7291], ["O", 0.8252, 0.1828, 0.9622], ["Be", 0.3327, 0.1878, 0.8954], ["N", 0.0039, 0.5003, 0.6674], ["Be", 0.7226, 0.3729, 0.7288], ["Be", 0.5523, 0.7469, 0.8382], ["O", 0.6899, 0.6382, 0.7193], ["Be", 0.8535, 0.1838, 0.9224], ["Be", 0.9809, 0.3275, 0.7617], ["Be", 0.1834, 0.308, 0.9207], ["O", 0.3241, 0.1841, 0.6626], ["N", 0.8138, 0.5119, 0.9125], ["Be", 0.169, 0.6834, 0.947], ["Be", 0.4734, 0.2302, 0.9455], ["N", 0.8369, 0.6664, 0.6674], ["Be", 0.1788, 0.6503, 0.6779], ["O", 0.8649, 0.9874, 0.8077], ["Be", 0.6666, 0.7233, 0.8745], ["O", 0.8878, 0.813, 0.9194], ["Be", 0.1368, 0.0435, 0.8759], ["Be", 0.5505, 0.8784, 0.9475], ["N", 0.6352, 0.3009, 0.9606], ["O", 0.3517, 0.9954, 0.7168], ["O", 0.7084, 0.2022, 0.9161], ["Be", 0.7141, 0.2523, 0.778], ["Be", 0.1597, 0.765, 0.8825], ["Be", 0.0213, 0.5077, 0.7267], ["O", 0.6558, 0.8537, 0.6657], ["Be", 0.8194, 0.0051, 0.8457], ["Be", 0.042, 0.0117, 0.7245], ["O", 0.4867, 0.5285, 0.9622], ["Be", 0.8449, 0.9231, 0.9403], ["O", 0.4577, 0.2905, 0.7131], ["Be", 0.9994, 0.1229, 0.8956], ["O", 0.3302, 0.6673, 0.9626], ["Be", 0.132, 0.1606, 0.7784], ["Be", 0.4833, 0.3183, 0.6777], ["O", 0.3148, 0.6741, 0.7647], ["Be", 0.0317, 0.8512, 0.7543], ["N", 0.0053, 0.9878, 0.9612], ["O", 0.3433, 0.0229, 0.8174], ["Be", 0.1719, 0.1716, 0.6755], ["Be", 0.6473, 0.8792, 0.7314], ["Be", 0.7158, 0.3573, 0.9271], ["Be", 0.0887, 0.5617, 0.8412], ["Be", 0.843, 0.93, 0.774], ["Be", 0.9835, 0.8263, 0.9498], ["Be", 0.1403, 0.406, 0.8823], ["N", 0.0125, 0.8442, 0.7157], ["Be", 0.8721, 0.4942, 0.8793], ["Be", 0.3847, 0.3928, 0.7816], ["N", 0.8176, 0.1781, 0.6666], ["N", 0.3352, 0.6414, 0.6668], ["Be", 0.1626, 0.0996, 0.9449], ["Be", 0.3716, 0.0116, 0.8535], ["Be", 0.3318, 0.3115, 0.7275], ["N", 0.1759, 0.1502, 0.9096], ["Be", 0.8982, 0.5588, 0.9447], ["Be", 0.6954, 0.2086, 0.8409], ["Be", 0.5805, 0.1676, 0.8944], ["O", 0.2121, 0.7226, 0.913], ["Be", 0.3247, 0.7556, 0.8306], ["O", 0.5024, 0.0197, 0.6648], ["O", 0.1607, 0.0941, 0.8095], ["N", 0.6566, 0.8785, 0.8625], ["Be", 0.3541, 0.9562, 0.6821], ["N", 0.5346, 0.585, 0.8517], ["O", 0.8031, 0.3552, 0.8589], ["N", 0.3417, 0.8408, 0.8635], ["O", 0.7174, 0.3938, 0.7671], ["N", 0.1972, 0.8254, 0.6683], ["O", 0.476, 0.2135, 0.91], ["O", 0.0196, 0.6243, 0.8635], ["O", 0.4973, 0.5532, 0.7701], ["O", 0.6283, 0.3082, 0.6633], ["O", 0.7667, 0.0182, 0.7167], ["Be", 0.9313, 0.8634, 0.8843], ["N", 0.0198, 0.2979, 0.9086], ["Be", 0.8549, 0.6756, 0.7266], ["O", 0.5984, 0.6401, 0.9081], ["O", 0.0166, 0.5039, 0.7665], ["Be", 0.8797, 0.5338, 0.7588], ["Be", 0.6218, 0.658, 0.7497], ["Be", 0.9428, 0.333, 0.6846], ["O", 0.1767, 0.6683, 0.7154], ["Be", 0.9799, 0.7503, 0.8536], ["O", 0.826, 0.0244, 0.9141], ["Be", 0.0517, 0.3891, 0.943], ["Be", 0.8841, 0.1511, 0.8011], ["Be", 0.6749, 0.9256, 0.8981], ["O", 0.1792, 0.3252, 0.6625], ["Be", 0.6628, 0.1856, 0.6802], ["Be", 0.4807, 0.0675, 0.7989], ["Be", 0.8948, 0.5543, 0.6833], ["O", 0.5567, 0.0931, 0.8624], ["O", 0.898, 0.6938, 0.7662], ["Be", 0.1729, 0.9411, 0.8026], ["N", 0.66, 0.2084, 0.7179], ["O", 0.8219, 0.1606, 0.8349], ["Be", 0.3224, 0.1669, 0.825], ["O", 0.0017, 0.0025, 0.7592]]}, "definitions": "The barrier for holes is the channel's valence edge less the insulator's, and that for electrons is the insulator's conduction edge less the channel's. By our own rule, the glass's valence edge passes over one filled level for every 20 anions, which in oxides usually puts it 0.2 to 0.7 eV under the highest, and with nitrogen can put it further. Its conduction edge passes over up to as many empty levels that are spread over fewer than ten atoms.", "run_times": ["r²SCAN and HSE06 on the channel's crystal (8 atoms): 8 s on 16 vCPUs (Intel Xeon).", "melt, quench and vibrations of the glass with PET-MAD, 6 runs (161 atoms): 1,662 to 3,516 s each on 4 vCPUs (AMD EPYC, Intel Xeon).", "r²SCAN relaxation of the glass in the DFT code, 6 runs (161 atoms): 75 to 212 s each on 16 vCPUs (AMD EPYC).", "levels of the glass in the DFT code, once with HSE06 and twice with dielectric-dependent PBE0, 6 runs (161 atoms): 147 to 275 s each on 16 vCPUs (AMD EPYC).", "melt and quench of the insulator on the channel with PET-MAD, 10 runs (330 atoms): 1,388 to 2,759 s each on 16 vCPUs (AMD EPYC).", "r²SCAN relaxation of the stack in the DFT code, 10 runs (426 atoms): 173 to 332 s each on 16 vCPUs (Intel Xeon)."]}